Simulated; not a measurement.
{"series": "Crystals in Pmmn with 2+4 Au and 2 X in the primitive cell (further candidates)", "what_changes": "the element X, and at times its site or the structure's type", "about": "These values are gathered from the members' own records, and the series may have further members that aren't given here. A pair of members is compared in the methods that have both. The methods disagree on it if two put it in opposite orders, each by more than any stated margin, and it's otherwise too close to tell if one is within that margin. Signs are counted likewise. A percentage is null where the mean size is within the margin. Agreement between methods doesn't show that they're right.", "quantities": [{"quantity": "the mean ρλ at 295 K, in 1e-16 Ω m²", "methods_and_checks": ["Plane-wave PAW DFT, on perfect crystals, each at its functional's own 0 K lattice."], "members": [{"member": "ZrAu3 (space group Pmmn)", "note": "In HSE06 the program warned of a possible lower state, with a gap or unpaired spins, though true metals can get that warning too. A search of the primitive cell found none.", "r²SCAN": 13.9, "PBEsol": 13.9, "RPBE": 14.2, "r²SCAN with spin–orbit coupling": 15.2, "LAK": 13.9, "TASK": 13.7, "HSE06": 14.3}, {"member": "Au3In (space group Pmmn)", "r²SCAN": 9.4, "PBEsol": 9.36, "RPBE": 9.66, "r²SCAN with spin–orbit coupling": 9.84, "LAK": 9.33, "TASK": 9.34, "HSE06": 9.4}, {"member": "HfAu3 (space group Pmmn)", "note": "In HSE06 the program warned of a possible lower state, with a gap or unpaired spins, though true metals can get that warning too. A search of the primitive cell found none.", "r²SCAN": 14.1, "PBEsol": 14.2, "RPBE": 14.4, "r²SCAN with spin–orbit coupling": 15.0, "LAK": 14.0, "TASK": 13.9, "HSE06": 14.6}], "agreement": {"margin": 0.05, "all methods": {"on_each_member's_sign": {"agree": 3, "disagree": 0}, "on_each_pair's_order": {"agree": 2, "disagree": 1}}, "PBEsol against r²SCAN": {"on_each_member's_sign": {"agree": 3, "disagree": 0}, "on_each_pair's_order": {"agree": 3, "disagree": 0}, "mean_difference": 0.02, "mean_absolute_difference_as_percent_of_the_mean_size": 0.4, "mean_absolute_difference_in_changes_between_members_as_percent_of_their_mean_size": 3.0}, "RPBE against r²SCAN": {"on_each_member's_sign": {"agree": 3, "disagree": 0}, "on_each_pair's_order": {"agree": 3, "disagree": 0}, "mean_difference": 0.287, "mean_absolute_difference_as_percent_of_the_mean_size": 2.3, "mean_absolute_difference_in_changes_between_members_as_percent_of_their_mean_size": 0.9}, "r²SCAN with spin–orbit coupling against r²SCAN": {"on_each_member's_sign": {"agree": 3, "disagree": 0}, "on_each_pair's_order": {"agree": 2, "disagree": 1}, "mean_difference": 0.88, "mean_absolute_difference_as_percent_of_the_mean_size": 7.1, "mean_absolute_difference_in_changes_between_members_as_percent_of_their_mean_size": 18.3}, "LAK against r²SCAN": {"on_each_member's_sign": {"agree": 3, "disagree": 0}, "on_each_pair's_order": {"agree": 3, "disagree": 0}, "mean_difference": -0.0567, "mean_absolute_difference_as_percent_of_the_mean_size": 0.5, "mean_absolute_difference_in_changes_between_members_as_percent_of_their_mean_size": 2.1}, "TASK against r²SCAN": {"on_each_member's_sign": {"agree": 3, "disagree": 0}, "on_each_pair's_order": {"agree": 3, "disagree": 0}, "mean_difference": -0.153, "mean_absolute_difference_as_percent_of_the_mean_size": 1.2, "mean_absolute_difference_in_changes_between_members_as_percent_of_their_mean_size": 3.0}, "HSE06 against r²SCAN": {"on_each_member's_sign": {"agree": 3, "disagree": 0}, "on_each_pair's_order": {"agree": 3, "disagree": 0}, "mean_difference": 0.3, "mean_absolute_difference_as_percent_of_the_mean_size": 2.4, "mean_absolute_difference_in_changes_between_members_as_percent_of_their_mean_size": 10.6}}}, {"quantity": "the bulk's mean phonon-limited resistivity at 295 K, in µΩ cm", "methods_and_checks": ["Plane-wave PAW DFT, on perfect crystals, each at its functional's own 0 K lattice. The linearised Boltzmann equation was solved with harmonic phonons and their couplings from density-functional perturbation theory. It leaves out thermal expansion, anharmonicity, defects, and scattering by other electrons or by spins. A mean resistivity is that of the mean conductivity. A mean free path is the Fermi surface's ρλ over the resistivity, unless it's weighted by the current. This method missed its lab check. At room temperature the main method differed from the measured phonon-limited resistivities of 10 compounds by a factor of 1.6 on average (7 too low). Studies of one compound can differ by 70%. It differed from 16 less certain values, most of which include defects' resistance, by a factor of 1.9 on average (15 too low)."], "members": [{"member": "ZrAu3 (space group Pmmn)", "r²SCAN": 28.7, "PBEsol": 25.2, "RPBE": 31.0, "r²SCAN with spin–orbit coupling": 35.5}, {"member": "Au3In (space group Pmmn)", "r²SCAN": 11.1, "PBEsol": 9.15, "RPBE": 13.5, "r²SCAN with spin–orbit coupling": 14.1}, {"member": "HfAu3 (space group Pmmn)", "r²SCAN": 20.8, "PBEsol": 19.2, "RPBE": 22.7, "r²SCAN with spin–orbit coupling": 23.8}], "agreement": {"margin": 0.05, "all methods": {"on_each_member's_sign": {"agree": 3, "disagree": 0}, "on_each_pair's_order": {"agree": 3, "disagree": 0}}, "PBEsol against r²SCAN": {"on_each_member's_sign": {"agree": 3, "disagree": 0}, "on_each_pair's_order": {"agree": 3, "disagree": 0}, "mean_difference": -2.35, "mean_absolute_difference_as_percent_of_the_mean_size": 11.6, "mean_absolute_difference_in_changes_between_members_as_percent_of_their_mean_size": 10.8}, "RPBE against r²SCAN": {"on_each_member's_sign": {"agree": 3, "disagree": 0}, "on_each_pair's_order": {"agree": 3, "disagree": 0}, "mean_difference": 2.2, "mean_absolute_difference_as_percent_of_the_mean_size": 10.9, "mean_absolute_difference_in_changes_between_members_as_percent_of_their_mean_size": 2.8}, "r²SCAN with spin–orbit coupling against r²SCAN": {"on_each_member's_sign": {"agree": 3, "disagree": 0}, "on_each_pair's_order": {"agree": 3, "disagree": 0}, "mean_difference": 4.27, "mean_absolute_difference_as_percent_of_the_mean_size": 21.1, "mean_absolute_difference_in_changes_between_members_as_percent_of_their_mean_size": 21.6}}}, {"quantity": "the mean resistivity of a 10 nm square line with diffuse walls at 295 K, in µΩ cm", "methods_and_checks": ["Plane-wave PAW DFT, on perfect crystals, each at its functional's own 0 K lattice. Each film or square line is a flawless single crystal at 295 K, with the bulk's bands, and with walls that are assumed to scatter every electron diffusely. Grain boundaries, liners, surface states and confinement are left out, so the narrowest widths only show that model's limit. It's solved in the relaxation-time approximation, in which each state takes the transport time of the nearest patch of the Fermi surface in the bulk's full Boltzmann solution for scattering by phonons. A mean is over 192 evenly spread orientations, as for long grains in series. This model passed its lab check on elemental metals' films. With diffuse faces the main method differed from 16 measured rises in resistivity of thin single-crystal films, of 6 elemental metals and nearly all from one laboratory, by 39% on average (12 too low), where our limit for passing is 50%, and gave about half of the one magnet's. It differed from 12 less certain values by a factor of 1.5 on average. An earlier study of this model missed a stricter limit on more films. Lines are unchecked. No compound has a firm check."], "members": [{"member": "ZrAu3 (space group Pmmn)", "r²SCAN": 46.6, "PBEsol": 43.7, "RPBE": 49.7, "r²SCAN with spin–orbit coupling": 54.4}, {"member": "Au3In (space group Pmmn)", "r²SCAN": 20.4, "PBEsol": 18.7, "RPBE": 23.2, "r²SCAN with spin–orbit coupling": 24.0}, {"member": "HfAu3 (space group Pmmn)", "r²SCAN": 39.2, "PBEsol": 38.1, "RPBE": 41.2, "r²SCAN with spin–orbit coupling": 43.2}], "agreement": {"margin": 0.2, "all methods": {"on_each_member's_sign": {"agree": 3, "disagree": 0}, "on_each_pair's_order": {"agree": 3, "disagree": 0}}, "PBEsol against r²SCAN": {"on_each_member's_sign": {"agree": 3, "disagree": 0}, "on_each_pair's_order": {"agree": 3, "disagree": 0}, "mean_difference": -1.9, "mean_absolute_difference_as_percent_of_the_mean_size": 5.4, "mean_absolute_difference_in_changes_between_members_as_percent_of_their_mean_size": 6.9}, "RPBE against r²SCAN": {"on_each_member's_sign": {"agree": 3, "disagree": 0}, "on_each_pair's_order": {"agree": 3, "disagree": 0}, "mean_difference": 2.63, "mean_absolute_difference_as_percent_of_the_mean_size": 7.4, "mean_absolute_difference_in_changes_between_members_as_percent_of_their_mean_size": 4.2}, "r²SCAN with spin–orbit coupling against r²SCAN": {"on_each_member's_sign": {"agree": 3, "disagree": 0}, "on_each_pair's_order": {"agree": 3, "disagree": 0}, "mean_difference": 5.13, "mean_absolute_difference_as_percent_of_the_mean_size": 14.5, "mean_absolute_difference_in_changes_between_members_as_percent_of_their_mean_size": 16.0}}}]}